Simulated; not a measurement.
{"formula": "C7H13Cl2N3O2", "space_group": "P2_1", "property": "spin–orbit splittings at the band edges", "method": {"name": "r²SCAN with spin–orbit coupling", "program": "dft", "known_error": "In our tests on 11 semiconductors with no atom heavier than tellurium, r²SCAN's split-off energies were typically 5% under the measured ones (in Carrier and Wei, arXiv:cond-mat/0403409), while its gaps are usually too narrow, and its spin splittings have had only one test against measurement (Sakano et al., arXiv:1205.3005)."}, "notes": ["The bands, and so the gap, were made self-consistent with spin–orbit coupling, with no atom moved.", "Coordinates of k are in the reciprocal axes of the conventional cell.", "The remaining notes are on the crystal's structure and ground state.", "In a crystal of molecules, the gap in r²SCAN+rVV10 was typically 35 to 45% narrower than by G₀W₀ in our tests."], "structure": {"cell": {"a": 8.214, "b": 6.837, "c": 9.307, "beta": 94.08}, "sites": [["C", "2a", 0.0421, 0, 0.2578], ["C", "2a", 0.0532, 0.309, 0.769], ["C", "2a", 0.1919, 0.9693, 0.3535], ["C", "2a", 0.2153, 0.3455, 0.8522], ["C", "2a", 0.3408, 0.9203, 0.5582], ["C", "2a", 0.3516, 0.9594, 0.3234], ["C", "2a", 0.3542, 0.3771, 0.0791], ["H", "2a", 0.03, 0.0494, 0.8804], ["H", "2a", 0.038, 0.6053, 0.6946], ["H", "2a", 0.104, 0.7265, 0.0708], ["H", "2a", 0.0763, 0.0606, 0.1557], ["H", "2a", 0.0813, 0.2464, 0.6659], ["H", "2a", 0.0832, 0.9369, 0.552], ["H", "2a", 0.1302, 0.6045, 0.2323], ["H", "2a", 0.3241, 0.3616, 0.1905], ["H", "2a", 0.3728, 0.8978, 0.6715], ["H", "2a", 0.4081, 0.9693, 0.2229], ["H", "2a", 0.4032, 0.5219, 0.0588], ["H", "2a", 0.4411, 0.2665, 0.0499], ["H", "2a", 0.4337, 0.4233, 0.5328], ["O", "2a", 0.2013, 0.3511, 0.9938], ["O", "2a", 0.3407, 0.3695, 0.7945], ["N", "2a", 0.046, 0.6648, 0.1564], ["N", "2a", 0.1893, 0.9432, 0.5], ["N", "2a", 0.441, 0.93, 0.4522], ["Cl", "2a", 0.1843, 0.4511, 0.431], ["Cl", "2a", 0.2253, 0.8621, 0.9082]], "relaxed_in": "r²SCAN+rVV10", "starting_structure": "a measured one from the Crystallography Open Database"}, "values": {"r²SCAN_gap_without_the_coupling_eV": 4.65, "r²SCAN_gap_with_the_coupling_eV": 4.64, "valence_top_at": "near k = (0.08, 0, 0.42)", "conduction_bottom_at": "Γ", "valence_spin_splitting_meV": 1, "valence_spin_splitting_coefficient_α_eV_Å": "under 0.05", "conduction_spin_splitting_meV": 0, "conduction_spin_splitting_coefficient_α_eV_Å": "under 0.05"}, "ground_state": {"method": "r²SCAN+rVV10", "program": "dft", "energy_above_hull_meV_per_atom": 182, "magnetic_order": "none"}, "notes_on_the_results": {"notes": ["Without the coupling, neither edge is a threefold level that lies clear of the other bands, so no split-off energy is given.", "Spins at the valence edge: the band's two branches lie 1.2 meV apart. The edge lies 0.082 Å⁻¹ from the zone-boundary point k = (0, 0, 0.5), where time reversal makes them meet, and under 1 meV higher than the band there. Near that point they have no splitting that is linear in k, or one with a coefficient under 0.05 eV Å. The fit gives about 0.008, which is too small to be resolved here.", "Spins at the conduction edge: the band's two branches lie within 1 meV of each other. Near Γ they have no splitting that is linear in k, or one with a coefficient under 0.05 eV Å.", "The remaining notes are on the crystal's structure and ground state.", "Its volume ends 6% smaller than in the measured structure from which it began. The calculation leaves out thermal and zero-point expansion."]}, "run_times": {"this_property": ["r²SCAN single point, 2 runs (54 atoms): 6 s (24 k-points) and 18 s (72 k-points) on 16 vCPUs (AMD EPYC).", "r²SCAN single point with band energies, 2 runs (54 atoms, 24 k-points): 21 s (bands at 41 k-points) and 31 s (bands at 69 k-points) on 16 vCPUs (AMD EPYC).", "r²SCAN+SOC single point with band energies (54 atoms, 24 k-points, with a search for the band edges over many further k-points): 2.3 min on 16 vCPUs (AMD EPYC).", "Together these used 57 vCPU-minutes."]}}